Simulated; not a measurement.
{"formula": "CaPd3Bi", "space_group": "Imma", "property": "Bader charges", "method": {"name": "r²SCAN, with Bader's analysis of the density", "program": "our DFT code", "known_error": "In our tests on over 100 crystals, our DFT code's and VASP's mean charges of an element differed by 0.01 e in the median, and by about 0.3 e at most, in perchlorates, where our DFT code's match a calculation with all the electrons."}, "notes": ["A Bader charge is not an oxidation state: in a salt it's usually smaller, and in an alloy it also counts how the atoms share the space.", "Our own script averages the atoms' charges, and gives any maximum of the density on a bond between two like atoms of a non-metal or metalloid to those atoms.", "Electrons between the atoms, as in an electride, count as an atom's unless the density has a maximum there.", "The values leave out spin–orbit coupling."], "values": {"mean_charges_e": {"Ca": 1.41, "Pd": -0.47, "Bi": 0.01}, "mean_basin_volumes_Å3": {"Ca": 13.9, "Pd": 20.8, "Bi": 26.3}}, "structure": {"cell": {"a": 5.56, "b": 7.903, "c": 9.325}, "sites": [["Ca", "4e", 0, 0.25, 0.4936], ["Pd", "4e", 0, 0.25, 0.8007], ["Pd", "8g", 0.25, 0.0642, 0.25], ["Bi", "4a", 0, 0, 0]], "relaxed_in": "r²SCAN", "starting_structure": "a calculated one from the Alexandria database"}, "ground_state": {"method": "r²SCAN", "program": "our DFT code", "energy_above_hull_meV_per_atom": 75, "magnetic_order": "none"}, "run_times": {"this_property": ["Our DFT code, r²SCAN single point with Bader charges (10 atoms, 500 k-points): 54 s on 4 vCPUs (Intel Xeon)."]}}